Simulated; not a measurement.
{"formula": "Ti2GaN", "space_group": "P6_3/mmc", "property": "the elastic constants, and the bulk, shear and Young's moduli", "method": {"name": "small strains, starting from the crystal as relaxed in PBE+D3", "program": "our DFT code", "run_in": "PBE+D3", "as_run": ["Our DFT code strained the relaxed crystal, in PBE+D3."], "in_general": "The cell is strained slightly along each independent direction, its atoms are relaxed, and the elastic constants are read from the stresses, in the ground state's own method and magnetic order. The moduli are Hill's means for a dense polycrystal at 0 K. They say how a perfect crystal gives at first, and nothing of when it yields or breaks. Our DFT code, VASP or ABINIT gives the forces and stresses, and our own scripts fit the constants to them. Outside our DFT code they also relax the atoms, and they correct VASP's stress for its cutoff."}, "notes": ["Our DFT code strained the relaxed crystal, in PBE+D3."], "structure": {"cell": {"a": 2.975, "c": 13.181}, "sites": [["Ti", "4f", "1/3", "2/3", 0.5872], ["Ga", "2c", "1/3", "2/3", 0.25], ["N", "2a", 0, 0, 0]], "relaxed_in": "PBE+D3", "starting_structure": "a calculated one from the Materials Project"}, "values": {"bulk_modulus_in_GPa": 173, "shear_modulus_in_GPa": 121, "Young's_modulus_in_GPa": 293}, "notes_on_the_results": {"notes": ["Elastic constants in GPa (atoms relaxed under strains of about 2%, x along a and y in the plane of a and b): C₁₁ = 326, C₁₂ = 86.1, C₁₃ = 106, C₃₃ = 307, C₄₄ = 133.", "A polycrystal, by Hill's mean: bulk modulus 173 GPa, shear modulus 121 GPa, Young's modulus 293 GPa, Poisson's ratio 0.22."]}, "run_times": {"this_calculation": ["Our DFT code, PBE+D3 relaxation in a fixed cell for the elastic constants, 4 runs (8 atoms, 3,174 k-points): from 8 s (3 steps) to 40 s (4 steps) on 16 vCPUs, summing to 1.8 min."]}}